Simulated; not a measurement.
{"formula": "Sr6SbS4", "space_group": "Cmcm", "property": "electric field gradients and quadrupole couplings", "method": {"name": "r²SCAN+rVV10", "program": "dft", "known_error": "In our tests on 74 crystals, none a known magnet or with a U, 83 quadrupole couplings lay typically 10% from the measured ones, but small ones can be far off, and in four salts with nearly degenerate d orbitals Fe's Mössbauer splittings were mostly 1.6 to 3 times too large."}, "notes": ["The gradients are for atoms at rest. Vzz is the tensor's principal value of largest size. A coupling is the size of eQVzz/h, for the isotope's tabulated quadrupole moment Q (Stone, IAEA, INDC(NDS)-0833, 2021). A site's number counts its element's sites in the structure's order.", "Spin–orbit coupling is left out, which can move the gradients at and beside Sb. In our tests it moved some heavy elements' by next to nothing, and Bi's in Bi₂Se₃ by over half.", "The gradients are those of the magnetic state, whose order, uneven filling of the orbitals or slight distortion can give a site a gradient or an asymmetry that the structure's symmetry forbids. Where it makes a site's atoms differ, the largest is given. An NQR line leaves out the hyperfine field of that order, which would split it.", "The remaining notes are on the crystal's structure and ground state.", "r²SCAN+rVV10 can give a metal moments that are too large, or that the real one lacks, and can choose the wrong order."], "caution": "The crystal's structure or ground state is in some doubt; see the notes after the results.", "structure": {"cell": {"a": 4.382, "b": 14.07, "c": 21.668}, "sites": [["Sr", "4a", 0, 0, 0], ["Sr", "4c", 0, 0.1655, 0.25], ["Sr", "8f", 0, 0.2716, 0.5851], ["Sr", "8f", 0, 0.4587, 0.1627], ["Sb", "4c", 0, 0.8393, 0.25], ["S", "8f", 0, 0.0938, 0.1212], ["S", "8f", 0, 0.3626, 0.0414]], "relaxed_in": "r²SCAN+rVV10", "starting_structure": "a guess, made by putting other elements into a known structure and scaling its cell"}, "values": {"sites": {"Sr1": {"Vzz_1e21_V_per_m2": -3.29, "asymmetry": 0.35, "isotope": "87Sr", "quadrupole_coupling_size_MHz": 24.3, "highest_NQR_line_MHz": 4.01}, "Sr2": {"Vzz_1e21_V_per_m2": 1.51, "asymmetry": 0.04, "isotope": "87Sr", "quadrupole_coupling_size_MHz": 11.2, "highest_NQR_line_MHz": 1.86}, "Sr3": {"Vzz_1e21_V_per_m2": 3.71, "asymmetry": 0.47, "isotope": "87Sr", "quadrupole_coupling_size_MHz": 27.4, "highest_NQR_line_MHz": 4.48}, "Sr4": {"Vzz_1e21_V_per_m2": 2.18, "asymmetry": 0.74, "isotope": "87Sr", "quadrupole_coupling_size_MHz": 16.1, "highest_NQR_line_MHz": 2.56}, "Sb": {"Vzz_1e21_V_per_m2": -15.8, "asymmetry": 0.6, "Vzz_axis": "along a", "isotope": "121Sb", "quadrupole_coupling_size_MHz": 207, "highest_NQR_line_MHz": 58.5}, "S1": {"Vzz_1e21_V_per_m2": -1.03, "asymmetry": 0.59, "isotope": "33S", "quadrupole_coupling_size_MHz": 1.73, "highest_NQR_line_MHz": 0.912}, "S2": {"Vzz_1e21_V_per_m2": 0.68, "asymmetry": 0.76, "isotope": "33S", "quadrupole_coupling_size_MHz": 1.14, "highest_NQR_line_MHz": 0.62}}}, "ground_state": {"method": "r²SCAN+rVV10", "program": "dft", "energy_above_hull_meV_per_atom": 46, "magnetic_order": "ferromagnetic", "kind_of_order_is_decided_in_this_method": false}, "notes_on_the_results": {"notes": ["By Löwdin's projections, Sb's p orbital along the axis of Vzz holds 1.40 electrons, and the two across it 1.32 each on average. These counts move charge from anions to cations, so they compare only between sites with like neighbours, and to about 0.03 electron. In our tests an imbalance of under 0.2 electron followed the gradient poorly.", "At Sr1, Sr2, Sr3, Sr4, S1 and S2, a coarser mesh of k-points may change the gradient by up to a quarter, or by 0.04 × 10²¹ V/m² where it is small.", "The remaining notes are on the crystal's structure and ground state.", "The magnetic order is undecided, since a rougher run with opposed spins, which are slight within the atomic spheres, ended near or below parallel spins and wasn't followed up.", "The ground state's bands, in r²SCAN+rVV10, touch or overlap only slightly, and that functional can close a real gap."]}, "run_times": {"this_property": ["r²SCAN+rVV10 single point with electric field gradients, 2 runs (22 atoms, spin-polarised): 93 s (160 k-points) and 2.7 min (300 k-points) on 16 vCPUs (Intel Xeon).", "r²SCAN+rVV10 single point (22 atoms, 160 k-points, spin-polarised): 78 s on 16 vCPUs (AMD EPYC).", "Together these used 89 vCPU-minutes."]}}